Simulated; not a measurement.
{"formula": "Ca2IrSi", "space_group": "R3m", "property": "Mössbauer parameters", "of": {"nucleus": "193Ir"}, "method": {"name": "r²SCAN+rVV10", "program": "dft", "known_error": "These runs use's own PAW data, which differ from the ground state's."}, "notes": ["Spin–orbit coupling is left out, which can move the gradients at and beside Ir. In our tests it moved some heavy elements' by next to nothing, and Bi's in Bi₂Se₃ by over half."], "values": {"sites": {"Ir": {"isomer_shift_mm_per_s": 1.45, "quadrupole_splitting_mm_per_s": 2.68, "Vzz_1e21_V_per_m2": 17.3, "asymmetry": 0, "Vzz_axis": "along c"}}}, "structure": {"cell": {"a": 4.072, "c": 22.945}, "sites": [["Ca", "3a", 0, 0, 0], ["Ca", "3a", 0, 0, 0.1734], ["Ir", "3a", 0, 0, 0.4198], ["Si", "3a", 0, 0, 0.7534]], "relaxed_in": "r²SCAN+rVV10", "starting_structure": "a calculated one from the Alexandria database"}, "ground_state": {"method": "r²SCAN+rVV10", "program": "dft", "energy_above_hull_meV_per_atom": 61, "magnetic_order": "none"}, "notes_on_the_results": {"notes": ["The parameters are for atoms at rest. Velocities are for the γ ray of 73 keV. The splitting has the sign of eQVzz, for the ground level's tabulated quadrupole moment Q of +751 mb (Stone, IAEA, INDC(NDS)-0833, 2021).", "By Löwdin's projections in the DFT code, Ir's d orbitals hold 8.22 electrons, and dxy + dx²−y² − (dxz + dyz)/2 − dz² is −0.16, with z along the axis of Vzz. These counts move charge from anions to cations, so they compare only between sites with like neighbours, and to about 0.03 electron. A positive imbalance makes Vzz more positive, but uneven p orbitals, which aren't counted, often outweigh it.", "The isomer shift is against Ir metal, from the density at the nucleus by a straight line that is fitted to the measured shifts of 7 sites. So few sites make the known error itself unsure, and five of them are complex ions, which we calculated in salts of our own choice."]}, "run_times": {"this_property": ["r²SCAN+rVV10 single point with electric field gradients (4 atoms, 10,800 k-points): 2.1 min on 4 vCPUs (Intel Xeon).", "r²SCAN+rVV10 single point with electric field gradients on a coarser k-mesh as a check (4 atoms, 4,000 k-points): 1.7 min on 4 vCPUs (Intel Xeon).", "r²SCAN+rVV10 single point (4 atoms, 2,048 k-points): 25 s on 4 vCPUs (AMD EPYC).", "Together these used 17 vCPU-minutes."]}}